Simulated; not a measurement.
{"formula": "BaLaCuS3", "space_group": "Pnma", "property": "surface energy and band edges", "of": {"face": "(1 0 1)", "termination": "S, with S at 1.09 Å beneath it as cut"}, "method": {"name": "r²SCAN on a slab, with HSE06 for the band edges that are marked so", "program": "dft", "known_error": "In our tests on ten faces, ionisation energies were on average 0.4 eV off in HSE06 and 0.8 in r²SCAN, and up to 1.1 and 1.7 too low (MgO), and seven faces' affinities 0.3 and 0.4 eV off on average, and up to 0.9 and 1.2; the surface energy is untested."}, "notes": ["The cut isn't flat, but goes round some atoms.", "The cut breaks 10.7 Ba–S (3.22 to 3.24 Å) and 2.7 Cu–S (2.33 Å) bonds per nm², for the two new faces together.", "The slab is bare and stoichiometric. A learned potential (PET-OMat) chose its cut and starting positions, from which r²SCAN relaxed it, with its middle held. A reconstruction may have been missed.", "The remaining notes are on the crystal's structure and ground state.", "A crystal with this formula and space group has been made, but this one began from another, predicted structure, and needn't have the same arrangement of atoms.", "r²SCAN puts Cu's and Ag's filled d levels too high, so such a compound's gap is typically 0.6 to 1.1 eV too narrow, and can close."], "caution": "The crystal's structure or ground state is in some doubt; see the notes after the results.", "values": {"surface_energy_J_per_m2": 0.6, "ionisation_energy_eV": 5.37, "electron_affinity_eV": 3.78, "ionisation_energy_hse06_eV": 5.9, "electron_affinity_hse06_eV": 3.71, "gap_at_face_eV": 1.59, "tensile_surface_stress_averaged_over_directions_N_per_m": 0.0, "outer_atoms_move_out_from_slab_middle_A": {"S": -0.22}}, "structure": {"cell": {"a": 9.167, "b": 4.178, "c": 15.4}, "sites": [["Ba", "4c", 0.0727, 0.25, 0.1984], ["La", "4c", 0.3016, 0.25, 0.9535], ["Cu", "4c", 0.1349, 0.25, 0.6336], ["S", "4c", 0.192, 0.25, 0.7807], ["S", "4c", 0.3426, 0.25, 0.546], ["S", "4c", 0.492, 0.25, 0.1041]], "relaxed_in": "r²SCAN", "starting_structure": "a calculated one from the Open Quantum Materials Database", "slab": {"atoms": 72, "thickness_A": 23.6, "surface_cell": {"a": 4.18, "b": 17.92, "gamma": 90.0}}}, "ground_state": {"method": "r²SCAN", "program": "dft", "energy_above_hull_meV_per_atom": 26, "magnetic_order": "none"}, "notes_on_the_results": {"notes": ["Another cut of this face gives 0.62 J/m².", "The remaining notes are on the crystal's structure and ground state.", "The crystal lies 26 meV per atom above another structure of this formula, one from the Materials Project in space group Pnma too but with its atoms arranged differently."]}, "run_times": {"this_property": ["The learned potential PET-OMat, first guess at the structure, which DFT may not use (24 atoms): 8 s on 4 vCPUs (AMD EPYC).", "The learned potential PET-OMat, screening and relaxations of candidate slabs, 3 runs (at most 128 atoms): from 77 s (1 face) to 6.3 min (13 faces) on 16 vCPUs (AMD EPYC), summing to 9.4 min.", "r²SCAN relaxation in a fixed cell, 10 runs (cell with vacuum): from 13 s (24 atoms, 8 k-points, 4 steps) to 78 s (72 atoms, 12 k-points, 6 steps) on 16 vCPUs, summing to 8.9 min.", "r²SCAN single point, 11 runs (cell with vacuum): from 32 s (48 atoms, 10 k-points) to 95 s (72 atoms, 14 k-points) on 16 vCPUs, summing to 8.7 min.", "r²SCAN single point, 9 runs: from 22 s (24 atoms, 30 k-points) to 69 s (48 atoms, 3 k-points, cell with vacuum) on 4 vCPUs (Intel Xeon), summing to 6.1 min.", "r²SCAN single point with band energies, 5 runs (bands at 21 k-points, cell with vacuum): from 1.7 min to 4.2 min (both of those: 72 atoms, 10 k-points) on 16 vCPUs, summing to 12 min.", "r²SCAN single point with band energies, 2 runs (24 atoms, bands at 1 k-point): 21 s (20 k-points) and 25 s (24 k-points) on 4 vCPUs (Intel Xeon).", "HSE06 single point (24 atoms, 24 k-points): 69 s on 32 vCPUs (Intel Xeon).", "HSE06 single point, 5 runs (cell with vacuum): from 35 s (24 atoms, 6 k-points) to 3.3 min (48 atoms, 8 k-points) on 16 vCPUs, summing to 8.2 min.", "Together these used 14 vCPU-hours.", "These runs were for 5 cuts of its faces together."]}}